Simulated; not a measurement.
{"formula": "SnSe", "space_group": "Pnma", "property": "effective masses", "method": {"name": "r²SCAN+rVV10 without spin–orbit coupling or phonons, as the bare bands' conductivity masses, averaged over each edge's carriers at 300 K", "program": "The DFT code and BoltzTraP2 26.3.1", "known_error": "In our tests against HSE06 with spin–orbit coupling, r²SCAN's mean masses were 8% off for the electrons of 12 semiconductors and 13% off for the holes of nine, which were mostly too light."}, "notes": ["The layers lie in the bc plane.", "A carrier's mass is the harmonic mean over directions.", "The distance to the next band is the least at one k-point, among the states within 0.1 eV of the edge.", "Spin–orbit coupling on its heavy atoms can change the masses markedly.", "Coordinates of k are in the reciprocal axes of the conventional cell."], "caution": "The crystal's structure or ground state is in some doubt; see the notes after the results.", "structure": {"cell": {"a": 11.528, "b": 4.121, "c": 4.576}, "sites": [["Sn", "4c", 0.1179, 0.25, 0.1161], ["Se", "4c", 0.3536, 0.25, 0.0145]], "relaxed_in": "r²SCAN+rVV10", "starting_structure": "a calculated one from the Materials Project"}, "values": {"electron_mass_mₑ": 0.23, "electron_masses_by_direction_mₑ": {"along b": 0.17, "along c": 0.19, "along a": 0.5}, "electron_mass_within_layers_mₑ": 0.18, "electron_density_of_states_mass_mₑ": 0.43, "effective_density_of_conduction_states_at_300_K_per_cm3": 7e+18, "conduction_bottom_at": "near k = (0, 0.32, 0)", "distance_to_the_next_conduction_band_eV": 0.64, "hole_mass_mₑ": 0.35, "hole_masses_by_direction_mₑ": {"along c": 0.24, "along b": 0.3, "along a": 0.93}, "hole_mass_within_layers_mₑ": 0.27, "hole_density_of_states_mass_mₑ": 1.1, "effective_density_of_valence_states_at_300_K_per_cm3": 2.7e+19, "valence_top_at": "near k = (0, 0, 0.33)", "distance_to_the_next_valence_band_eV": 0.0}, "measured": ["Measured: hole mass 0.15 m_e (orthorhombic, density-of-states).", "Measured: hole mass 0.16 m_e (orthorhombic Pnma layered, single crystal, along c, 20 K, ARPES).", "Measured: hole mass 0.15 m_e (orthorhombic, distorted NaCl).", "Measured: hole mass 0.24 m_e (orthorhombic layered, along c, 77 K, ARPES).", "Measured: hole mass 0.2 m_e (orthorhombic Pnma (layered, black-phosphorus-like), Shubnikov-de Haas oscillations)."], "ground_state": {"method": "r²SCAN+rVV10", "program": "dft", "energy_above_hull_meV_per_atom": 0, "magnetic_order": "none"}, "notes_on_the_results": {"notes": ["The remaining notes are on the crystal's structure and ground state.", "At its size, the gap in r²SCAN+rVV10 is typically 20 to 40% too narrow, by our tests, and can be under half the real one."]}, "run_times": {"this_property": ["r²SCAN+rVV10 single point with band energies, 2 runs (8 atoms, 48 k-points): 7 s (bands at 2 k-points) and 14 s (bands at 54 k-points) on 4 vCPUs.", "r²SCAN+rVV10 single point with band energies, 5 runs (8 atoms, 48 k-points): from 10 s to 22 s (both of those: bands at 320 k-points) on 16 vCPUs, summing to 84 s.", "BoltzTraP2, band interpolation and Boltzmann transport (8 atoms, 5 bands, 776 irreducible k-points): 22 s on 4 vCPUs (Intel Xeon).", "Together these used 25 vCPU-minutes."]}}